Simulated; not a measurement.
{"formula": "TeSe", "space_group": "I4/mmm", "property": "Bader charges", "method": {"name": "r²SCAN+rVV10, with Bader's analysis of the density", "program": "our DFT code", "known_error": "In our tests on over 100 crystals, our DFT code's and VASP's mean charges of an element differed by 0.01 e in the median, and by about 0.3 e at most, in perchlorates, where our DFT code's match a calculation with all the electrons."}, "notes": ["A Bader charge is not an oxidation state: in a salt it's usually smaller, and in an alloy it also counts how the atoms share the space.", "Our own script averages the atoms' charges, and gives any maximum of the density on a bond between two like atoms of a non-metal or metalloid to those atoms.", "Electrons between the atoms, as in an electride, count as an atom's unless the density has a maximum there.", "The values leave out spin–orbit coupling."], "caution": "The crystal's structure or ground state is in some doubt; see the notes after the results.", "values": {"mean_charges_e": {"Te": 0.37, "Se": -0.37}, "mean_basin_volumes_Å3": {"Te": 28.1, "Se": 26.4}}, "structure": {"cell": {"a": 4.1, "c": 12.959}, "sites": [["Te", "4e", 0, 0, 0.1166], ["Se", "4e", 0, 0, 0.3687]], "relaxed_in": "r²SCAN+rVV10", "starting_structure": "a calculated one from the Alexandria database"}, "ground_state": {"method": "r²SCAN+rVV10", "program": "our DFT code", "energy_above_hull_meV_per_atom": 88, "magnetic_order": "none"}, "notes_on_the_results": {"notes": ["The remaining notes are on the crystal's structure and ground state.", "Another structure of this formula, one from the Materials Project in space group P1, whose strongest bonds, judged by their lengths, form chains, lies 86 meV per atom below the crystal."]}, "run_times": {"this_property": ["Our DFT code, r²SCAN+rVV10 single point with Bader charges (4 atoms, 1,944 k-points): 24 s on 4 vCPUs (AMD EPYC)."]}}